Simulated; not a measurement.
{"formula": "Mn0.233Zn0.767Ni", "space_group": "Pm-3m", "property": "random alloy", "of": {"alloy": "Mn1-xZnxNi", "x": 0.767}, "method": {"name": "r²SCAN on a special quasirandom cell of 60 atoms, at 0 K and without the entropy of mixing", "program": "The DFT code, and icet 4.0 for the arrangement", "known_error": "We have no test on such alloys, and in our tests on eight alloys of two metals, the mixing energy missed the measured or fitted one by 17 meV per atom on average, and by 48 in Cu–Au."}, "notes": ["The cell's spins were started in the ferromagnetic order that was found for MnNi, but any on Zn as they lie in NiZn. No other start was tried, so a lower state may exist, and a real alloy's spins may be disordered. The mixing energy is taken from each end member's own lowest state, which for NiZn is ferromagnetic.", "In our tests on metals, r²SCAN made strong magnets' moments 14% too large on average, and gave moments to many that have no magnetic order, which can also shift a mixing energy.", "The distances are means over each shared site's 8 nearest atoms in the structure that is given, and leave out any bond that the cell has formed since."], "caution": "Some of these results are doubtful; see the notes after them.", "values": {"mixing_energy_meV_per_atom": 12.0, "interaction_parameter_eV_per_shared_site": 0.134, "formation_energy_eV_per_atom": -0.242, "net_spin_moment_μB_per_atom": 0.54, "mean_sizes_of_spin_moments_in_atomic_spheres_μB": {"Mn": 3.66, "Ni": 0.25}, "density_g_per_cm3": 8.62, "volume_Å3_per_atom": 11.72, "volume_above_vegards_law_percent": 1.1, "mean_lengths_of_the_given_structures_bonds_Å": {"Mn–Ni": 2.5, "Zn–Ni": 2.49}}, "structure": {"cell": {"a": 2.877}, "sites": [[{"Mn": 0.233, "Zn": 0.767}, "1a", 0, 0, 0], ["Ni", "1b", 0.5, 0.5, 0.5]], "relaxed_in": "r²SCAN", "starting_structure": "one between the relaxed MnNi and NiZn, both begun in the structure of MnNi, which is a calculated one from the Materials Project"}, "ground_state": {"method": "r²SCAN", "program": "dft", "energy_above_hull_meV_per_atom": 24}, "notes_on_the_results": {"notes": ["The cell didn't keep the structure that is given, since it was strained by 9%, so its values are those of a distorted form.", "Among measured and predicted phases the hull is of NiZn (P4/mmm) and MnNi2Zn (Fm-3m), and lies 12 meV per atom below the end members in this structure, from which the mixing energy is taken.", "The mixing energy takes the end members on the cell's own k-points, and would be 11.8 meV per atom with them on their usual meshes. In our tests on small cells of metals, the k-points left errors of up to 4 meV per atom in the mixing energy.", "The structure is the supercell's average, in MnNi's symmetry, and the atoms lie up to 0.05 Å from its sites. A learned potential took the relaxation's first steps, and DFT finished it.", "The formation energy is relative to antiferromagnetic δ-Mn (lower in r²SCAN than its usual form), hcp Zn and ferromagnetic fcc Ni."]}, "run_times": {"this_property": ["r²SCAN single point, 7 runs (spin-polarised): from 2 s (2 atoms, 500 k-points) to 26 s (8 atoms, 864 k-points, light settings) on 4 vCPUs, summing to 78 s.", "r²SCAN relaxation, 7 runs (spin-polarised): from 8 s (4 atoms, 768 k-points, 2 steps) to 39 s (4 atoms, 4,212 k-points, 5 steps) on 4 vCPUs, summing to 2.3 min.", "r²SCAN single point (2 atoms, 3,456 k-points, spin-polarised, light settings): 7 s on 4 vCPUs (Intel Xeon 6975P-C).", "r²SCAN single point with band energies, 3 runs (2 atoms, 8,788 k-points, spin-polarised): from 8 s (bands at 4 k-points) to 33 s (bands at 288 k-points) on 4 vCPUs, summing to 54 s.", "The learned potential PET-OMat, first guess at the structure, which DFT may not use (2 atoms): 9 s on 4 vCPUs (Intel Xeon).", "r²SCAN single point, 6 runs: from 6 s (2 atoms, 500 k-points, spin-polarised) to 14 s (4 atoms, 1,728 k-points, spin-polarised, light settings) on 4 vCPUs (Intel Xeon), summing to 56 s.", "r²SCAN single point, 3 runs (spin-polarised): from 20 s (2 atoms, 4,500 k-points) to 25 min (60 atoms, 150 k-points) on 16 vCPUs, summing to 26 min.", "r²SCAN relaxation, 3 runs (2 atoms): from 11 s (3,456 k-points, spin-polarised, 5 steps) to 24 s (9,826 k-points, spin-polarised, 4 steps) on 4 vCPUs (Intel Xeon), summing to 49 s.", "r²SCAN relaxation (60 atoms, 60 k-points, spin-polarised, 5 steps): 6.5 min on 16 vCPUs (AMD EPYC).", "r²SCAN single point with band energies (2 atoms, 9,826 k-points, bands at 288 k-points, spin-polarised): 11 s on 4 vCPUs (Intel Xeon).", "The learned potential PET-OMat, relaxations of the shaken end members, with the choice of their supercell (60 atoms): 16 s on 4 vCPUs (Intel Xeon).", "icet and the learned potential PET-OMat, search for a special quasirandom structure, and its relaxation to start DFT from (60 atoms): 42 s on 4 vCPUs (Intel Xeon).", "Together these used 9.2 vCPU-hours.", "Its runs, timed or not, include those on its pure end members."]}}